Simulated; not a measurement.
{"step": "SiH2Cl2* → SiHCl2* + H*", "covered_by": "F*, 28 in the cell, or 17.7 a nm²", "face": "MnP-type RhSi(011)", "about": "Part of a network of reactions for the thermal atomic layer deposition of RhSi on itself. The slab was cut from the crystal at rev-vdW-DF2's lattice (a = 5.570, b = 3.107, c = 6.393 Å), and is 7.0 Å thick, with its lowest 50% of atoms held and Si outermost. In rev-vdW-DF2 it had the lowest surface energy of 38 endings of 9 low-index faces that aren't polar, each in its smallest cell, at chemical potentials midway between those of the film's equilibria with its two neighbouring solids. In rev-vdW-DF2's tests of this slab with Cl, CO and an adatom, a finer k-mesh than the energies' moved an energy of adsorption by up to 0.02 eV (1.2%), and more held layers by 0.05 eV (3.8%), where the percentages are of those energies' mean size. The film is taken to be this form of the crystal, though it may grow in another, or be amorphous.", "method": "Plane-wave PAW DFT in our DFT code. rev-vdW-DF2 made the structures and vibrations, from starts that learned potentials proposed, and r²SCAN+rVV10, optB88-vdW and RPBE are single points on those structures. optB88-vdW is close kin to rev-vdW-DF2, so their agreement shows little. RPBE has no dispersion, so it binds large fragments too weakly, to the slab and to each other. A star marks what is adsorbed. Energies are electronic, with no zero-point energy unless they say so. PET-MAD ran with D3 dispersion. The slab is Rh48Si48, with its lowest 48 atoms held, in a cell of 1.58 nm² by 27.5 Å, with a dipole correction. Its k-mesh is 2×2 shifted for structures and 2×2 shifted for energies, which are extrapolated from a Gaussian smearing of 0.2 eV. Each energy had a search for lower electronic states. rev-vdW-DF2's also tested for a magnet, and the other methods have spin only where it found one. In a bond or a structure the slab's atoms are marked (s) and the layer's (l), and z is from the slab's highest atom under the layer alone. Atoms count as bonded within 1.22 times the sum of their covalent radii plus 0.1 Å, and hollows of different stacking aren't told apart. Wavenumbers are with the slab held still, so by the reduced mass the stretch of a bond to one of its atoms is too low, by up to about half where that atom is much the lighter. The layer is held still too, so the stretch of a heavy atom's bond to one of its light atoms can be several times too low. The layer's copies are spectators, and whatever the equation names is added to them. Every structure has that same count, which stay whole on the slab but are arranged anew, and its energy is taken against the layer alone, as its own search arranged it, which needn't be the lowest way. What is added can squeeze the spectators into the rest of a small cell, which can cost more than on a wide face at this coverage. Only a metal atom that is added, bare or in a complex, may bond to spectators, and not if one of its ligands is their like. Any other bond to one counts as another species, and so as another step. Whether such a layer would form, or last at a process's temperature, isn't tested here. Each reactant and product is at its lowest found, in a cell of its own with the whole layer. But SiH2Cl2* was sought by landing the free molecule, so a lower form may lie behind a barrier. A path may pass through such a form, and the values still count from the given one.", "the_layer_alone_in_rev-vdW-DF2": {"copies_by_their_bonds": {"F to 1 Si": 18, "F to 1 Rh and 1 Si": 10}, "it_rebuilds_the_face": "It moves atoms of the slab by up to about 1.6 Å."}, "search": "The learned potential PET-MAD began 36 scans and 80 guesses with the bonds half made, tried tops in 64 further arrangements of the spectators, and refined the lowest.", "known_errors": ["Against 15 barriers of small molecules on Ru, Rh, Ir and NiAl, derived from measurements (three are those of functionals that match molecular beams, one of them RPBE), the mean absolute error was 0.41 eV (46% of the mean size) in rev-vdW-DF2, 0.50 (55%) in r²SCAN+rVV10, 0.35 (39%) in optB88-vdW and 0.16 (18%) in RPBE. On average rev-vdW-DF2 put the 7 from the gas 0.56 eV (77%) too low, the 5 splittings on the surface 0.29 eV (31%) too low and the 3 recombinations 0.28 eV (22%) too high. In rev-vdW-DF2, 29 differences between them of over 0.2 eV (0.87 on average) were 58% off, and 86% had the right sign. So rev-vdW-DF2 missed our pass mark (0.2 eV and 25%, with differences under 50% off and 85% right in sign). RPBE met it. Trends between faces are barely tested. No measured case had a halogen, a precursor or a large ligand, or was on Mo or a silicide.", "That check is of clean faces. Among spectators only two values were checked, water's binding among O on Ru and CO's barrier to burning among O on Rh (with 0.44 of a layer, against the measured 0.5), and the mean absolute error was 0.18 eV (20% of the mean size) in rev-vdW-DF2, 0.33 (37%) in r²SCAN+rVV10, 0.18 (21%) in optB88-vdW and 0.27 (30%) in RPBE. These are too few for a pass.", "A lower arrangement may exist. A fragment that is no step's reactant has seldom had such a start.", "Of 161 random states and tops on covered faces, a search twice as long from another seed found one lower by over 0.1 eV for 29 (18%), by 1.12 eV at most, and only a higher one for 25. It found one for 1 of the 2 that had none.", "In 14 random cases with no spin in the narrower cells, VASP's r²SCAN+rVV10 gave the saddles' heights over their two ends within 0.008 eV of this program's on average (1.0% of their mean size), and 0.04 eV at worst."], "outcome": "Its barrier is unknown, which doesn't show that the step is slow. The search with the potential found no path from these reactants to these products. That may mean that the layer leaves it no room or reacts with it, or only that the search failed.", "doubts": ["Some of these results are doubtful; see the notes after them."], "notes_on_the_results": {"doubts": ["SiH2Cl2*, with the layer, moves an atom of the slab by about 1.82 Å, so it doesn't simply lie on the face as that was cut.", "In rev-vdW-DF2 3 of 5 starts of SiH2Cl2* didn't stay as they were. The lowest of those moved an atom of the surface by 4.7 Å, 2.08 eV below the given state, which may be short-lived.", "In rev-vdW-DF2 2 of 5 starts of SiH2Cl2* on the clean face didn't stay as they were. The lowest of those became SiHCl* + Cl* + H*, 1.36 eV below the given state, which may be short-lived.", "H*, with the layer, moves an atom of the slab by about 2.19 Å, so it doesn't simply lie on the face as that was cut.", "In rev-vdW-DF2 2 of 5 starts of H* didn't stay as they were. The lowest of those moved an atom of the surface by 4.3 Å, 3.86 eV below the given state, which may be short-lived."]}, "run_times": ["a search for a fragment's layers with the learned potential PET-MAD (128 atoms): 7,575 s on 16 vCPUs (AMD EPYC).", "anneals by molecular dynamics, and relaxations with a learned potential, and not DFT (124 atoms): 117 s on one shared H100.", "relaxations with a learned potential, and not DFT (124 atoms): 4 s on one shared H100.", "rev-vdW-DF2 relaxation of a slab in our DFT code, 2 runs (124 atoms): 152 to 171 s each on 16 vCPUs (AMD EPYC).", "rev-vdW-DF2 single point on a slab in our DFT code, with a search for lower electronic states (124 atoms): 488 s on 16 vCPUs (AMD EPYC).", "a search for a fragment's poses with the learned potential PET-MAD (101 atoms): 708 s on 16 vCPUs (AMD EPYC).", "a search for a step's saddles with the learned potential PET-MAD, 2 runs (101 to 129 atoms): 1,481 to 4,975 s each on 16 vCPUs (Intel Xeon).", "a search for a fragment's poses among spectators with the learned potential PET-MAD (129 atoms): 1,293 s on 16 vCPUs (AMD EPYC)."]}